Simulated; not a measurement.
{"material": "amorphous SiO₂/largely crystalline HfO₂ with an oxide layer of 75% Bi and 25% La", "family": "dipole layers between amorphous silica and largely crystalline hafnia", "design": {"dopant": "La", "codopant": "Bi", "share": 75}, "added_cations_1e14_per_cm2": {"Bi": 5.44, "La": 1.81}, "method": "Learned potentials made this structure. NEP89 quenched the two films, and PET-MAD relaxed them, and then, with every mass set to 25 u, melted the middle of the stack at 5000 K, held it at 3200 K for 4.5 ps, cooled it to 1400 K in 9 ps and then to 100 K, and relaxed it. r²SCAN at 500 eV (PAW, Γ point, dipole correction) then relaxed it for up to 12 steps, towards 0.12 eV/Å. Atoms tagged 0 stayed where the potentials put them, and those tagged 2 moved as one body. The undoped stacks' and crystalline oxides' values were calculated beforehand in the DFT code, with the same PAW files. A threshold shift is the vacuum step of a blank, which is the same stack with a layer of HfO₂, less this stack's.", "check_against_measurements": "This method missed its check: for six elements, differences between mean shifts were 0.32 V off, where 0.25 was allowed and predicting no change gives 0.44. That supports a large change's direction, and not its size. The other quantities are unchecked. No measured shift was compared for Bi.", "limits": "There is no silicon channel, gate metal or fixed charge, and the layer was put at the interface by hand. The potentials have no explicit long-range electrostatics. PET-MAD's energies favour large dipoles more than r²SCAN's do, so it probably exaggerates differences between layers. The slab's free faces can set its gap. The melt's height is fixed by an assumed volume for each oxide, which the added thickness mostly repeats.", "note": "This is one small glass. Its step scatters from glass to glass by 0.6 to 1.2 V, depending on the layer, so only the mean of many is a prediction. A state's shares are as the DFT code divides it among the atoms, and another division would give other shares.", "zero_of_the_shifts": "The blank only adds HfO₂ to HfO₂, which should shift nothing, yet its vacuum step lies 0.26 ± 0.05 V from that of the stack with no layer, for an unknown cause. So the zero of these shifts is unsure by about that much, and those from the blank were mostly more negative than the measured ones.", "threshold_shift_of_all_cells_V": {"mean": -0.705, "standard_error": 0.06, "cells": 126, "mean_from_the_stack_with_no_layer": -0.448}, "r2SCAN": {"vacuum_step_hafnia_less_silica_eV": -2.183, "slab_gap_eV": 2.937, "highest_filled_state_shares": {"Si": 0.03, "O": 0.83, "Hf": 0.01, "La": 0.01, "Bi": 0.12}, "lowest_empty_state_shares": {"Si": 0.0, "O": 0.45, "Hf": 0.13, "La": 0.0, "Bi": 0.42}, "threshold_shift_V": 0.161, "largest_force_left_eV_per_angstrom": 0.102, "dopants": {"Bi": {"effective_coordination_number": 3.84, "oxygen_bond_angstrom": 2.2, "share_of_its_oxygens_on_Si": 0.57, "share_of_its_oxygens_on_Hf": 0.52}, "La": {"effective_coordination_number": 5.31, "oxygen_bond_angstrom": 2.437, "share_of_its_oxygens_on_Si": 0.33, "share_of_its_oxygens_on_Hf": 0.75}}, "Si_O_Si_bridges": 39, "oxygens_on_one_Si": 18, "O_O_bonds": 0}, "structure_from_the_learned_potentials": {"cell_angstrom": [10.5, 10.5, 30.0], "elements": "Si O Si O Si O Si Si O O O Si O Si O O O Si O O O O Si O Si O O O O Si O O O O O O Si Si Si Si Si O O O O O Si O O O O O O O O O Si O O O Si Si O O O Si O Si O O Si Si O O Hf Hf O O Hf O Hf O O O O Hf Hf O Hf O Hf O O Hf O O O O O Hf O Hf O O O O Hf O O O O Hf O O Hf O O Hf Hf O O Hf O Hf Hf O Hf O O O Hf O O O Hf O O O O O O Hf Hf O O La O O O O Bi O La O O O Bi O Bi Bi O Bi Bi O", "tags": "01010000111111011111110110011001001011101000011110000010000101001101001012122112212112211222111221112121111122121111221112221212122122122212122211111111111111111111", "positions_angstrom": [[3.743, 9.258, 7.426], [6.518, 4.597, 9.362], [0.996, 9.025, 6.584], [5.8, 2.708, 11.094], [5.669, 6.847, 7.592], [3.729, 0.395, 7.639], [1.188, 6.043, 6.265], [9.689, 3.949, 6.033], [4.549, 8.011, 15.264], [2.756, 7.253, 12.858], [0.033, 0.942, 12.518], [8.702, 1.435, 9.478], [1.538, 7.34, 10.365], [5.461, 4.85, 14.543], [6.398, 7.084, 9.017], [9.597, 3.821, 12.588], [5.37, 0.925, 13.021], [1.284, 3.723, 15.485], [10.483, 4.604, 10.161], [6.341, 0.165, 15.331], [1.295, 5.16, 14.663], [4.001, 5.247, 15.124], [3.985, 4.706, 6.386], [9.328, 9.042, 12.334], [4.985, 2.418, 12.476], [5.349, 4.508, 5.46], [6.988, 3.467, 7.294], [8.787, 0.315, 10.611], [3.385, 2.384, 12.193], [10.188, 5.199, 8.699], [9.614, 4.097, 7.66], [0.189, 6.841, 12.582], [8.946, 6.193, 8.983], [3.477, 3.138, 6.624], [6.508, 4.463, 15.721], [4.702, 2.614, 8.706], [9.152, 4.153, 11.119], [10.23, 8.216, 13.378], [5.323, 3.631, 9.836], [4.295, 1.884, 7.322], [9.168, 0.147, 12.172], [2.595, 9.152, 6.276], [4.532, 5.652, 7.636], [8.241, 4.316, 5.328], [0.747, 9.041, 8.195], [4.063, 4.525, 10.285], [6.056, 7.724, 14.595], [9.45, 7.685, 14.664], [6.067, 6.246, 13.882], [8.18, 1.117, 6.29], [0.695, 7.567, 5.917], [9.844, 1.242, 8.299], [0.072, 10.287, 6.096], [0.232, 5.026, 5.447], [1.662, 9.938, 10.612], [2.716, 5.594, 5.861], [6.854, 4.629, 6.142], [5.634, 1.477, 6.509], [7.288, 1.22, 8.7], [8.693, 2.87, 10.224], [9.772, 1.103, 6.648], [6.527, 0.012, 13.734], [5.046, 8.304, 7.089], [3.22, 8.6, 8.819], [8.045, 5.402, 11.108], [7.448, 5.902, 9.631], [6.85, 6.189, 6.652], [1.743, 8.749, 9.528], [0.929, 5.877, 7.876], [10.278, 2.436, 5.849], [1.658, 6.618, 11.834], [7.044, 1.832, 7.204], [4.872, 1.369, 17.209], [2.986, 3.089, 22.659], [5.0, 9.971, 16.666], [1.737, 6.581, 24.246], [5.84, 4.836, 24.67], [6.101, 9.058, 18.111], [10.338, 10.084, 20.098], [0.591, 4.832, 24.672], [1.738, 3.083, 24.246], [4.451, 1.254, 21.007], [8.235, 3.083, 22.66], [5.401, 3.592, 13.523], [9.166, 5.757, 16.528], [9.649, 8.331, 23.142], [6.987, 3.084, 24.246], [4.255, 8.463, 21.1], [3.241, 10.199, 20.572], [0.593, 8.332, 24.666], [4.4, 8.335, 23.141], [5.514, 10.085, 22.856], [3.616, 9.948, 18.697], [1.835, 3.178, 20.635], [3.224, 2.896, 19.368], [0.592, 1.334, 24.669], [8.234, 6.586, 22.659], [1.554, 0.823, 20.428], [1.878, 8.064, 20.14], [2.791, 6.787, 14.793], [3.034, 4.837, 24.618], [7.48, 6.144, 20.677], [0.263, 6.58, 22.856], [7.001, 7.78, 15.919], [9.432, 5.074, 20.99], [5.693, 6.695, 20.036], [2.286, 8.537, 17.804], [6.917, 1.801, 19.83], [0.265, 3.084, 22.855], [2.984, 10.083, 22.658], [8.66, 10.042, 19.015], [9.65, 4.832, 23.143], [6.983, 4.261, 20.609], [0.199, 3.258, 19.537], [10.162, 4.498, 17.669], [9.776, 8.291, 20.996], [8.284, 1.337, 24.617], [1.736, 10.082, 24.243], [8.659, 3.023, 20.275], [3.613, 7.037, 18.414], [9.484, 1.288, 21.004], [9.65, 1.334, 23.142], [5.842, 1.334, 24.671], [6.986, 6.584, 24.245], [5.227, 3.142, 20.086], [3.034, 8.334, 24.616], [3.642, 6.638, 20.384], [3.034, 1.335, 24.611], [1.932, 5.048, 11.872], [8.281, 4.835, 24.614], [4.4, 4.835, 23.142], [8.51, 3.495, 18.313], [8.285, 8.334, 24.618], [8.234, 10.085, 22.66], [0.421, 6.612, 20.418], [5.514, 3.084, 22.857], [2.985, 6.584, 22.659], [5.843, 8.336, 24.669], [5.57, 3.855, 18.299], [0.261, 10.083, 22.856], [4.357, 4.742, 21.054], [4.402, 1.334, 23.14], [6.988, 10.084, 24.247], [5.513, 6.586, 22.855], [0.179, 6.31, 18.543], [9.269, 7.939, 16.983], [1.869, 5.236, 20.63], [1.648, 7.475, 16.266], [3.003, 9.906, 16.38], [7.988, 6.808, 18.904], [5.955, 6.757, 17.809], [1.568, 3.969, 17.109], [2.598, 1.663, 17.317], [2.12, 2.41, 15.156], [7.941, 0.568, 13.167], [6.352, 8.893, 13.484], [6.839, 10.122, 19.974], [10.132, 3.528, 15.651], [6.747, 2.76, 16.979], [2.334, 3.467, 10.689], [0.601, 9.559, 18.282], [9.444, 5.238, 14.304], [1.923, 0.074, 12.653], [1.023, 9.064, 13.833]]}, "structure_after_r2SCAN": {"cell_angstrom": [10.5, 10.5, 30.0], "elements": "Si O Si O Si O Si Si O O O Si O Si O O O Si O O O O Si O Si O O O O Si O O O O O O Si Si Si Si Si O O O O O Si O O O O O O O O O Si O O O Si Si O O O Si O Si O O Si Si O O Hf Hf O O Hf O Hf O O O O Hf Hf O Hf O Hf O O Hf O O O O O Hf O Hf O O O O Hf O O O O Hf O O Hf O O Hf Hf O O Hf O Hf Hf O Hf O O O Hf O O O Hf O O O O O O Hf Hf O O La O O O O Bi O La O O O Bi O Bi Bi O Bi Bi O", "tags": "01010000111111011111110110011001001011101000011110000010000101001101001012122112212112211222111221112121111122121111221112221212122122122212122211111111111111111111", "positions_angstrom": [[3.743, 9.258, 7.426], [6.522, 4.599, 9.346], [0.996, 9.025, 6.584], [5.789, 2.737, 11.09], [5.669, 6.847, 7.592], [3.729, 0.395, 7.639], [1.188, 6.043, 6.265], [9.689, 3.949, 6.033], [4.48, 8.064, 15.216], [2.766, 7.253, 12.802], [0.027, 0.94, 12.537], [8.7, 1.435, 9.473], [1.529, 7.323, 10.33], [5.35, 4.893, 14.489], [6.398, 7.084, 9.017], [9.592, 3.817, 12.58], [5.341, 0.954, 12.996], [1.215, 3.779, 15.438], [10.479, 4.596, 10.158], [6.293, 0.172, 15.294], [1.213, 5.222, 14.633], [3.907, 5.321, 15.091], [3.985, 4.706, 6.386], [9.353, 9.052, 12.317], [4.93, 2.429, 12.435], [5.349, 4.508, 5.46], [6.988, 3.467, 7.294], [8.796, 0.317, 10.605], [3.34, 2.341, 12.095], [10.188, 5.199, 8.699], [9.614, 4.097, 7.66], [0.195, 6.842, 12.544], [8.946, 6.193, 8.983], [3.477, 3.138, 6.624], [6.399, 4.502, 15.665], [4.702, 2.614, 8.706], [9.146, 4.15, 11.109], [10.251, 8.214, 13.347], [5.319, 3.648, 9.821], [4.295, 1.884, 7.322], [9.167, 0.15, 12.165], [2.595, 9.152, 6.276], [4.532, 5.652, 7.636], [8.241, 4.316, 5.328], [0.747, 9.041, 8.195], [4.065, 4.555, 10.26], [5.979, 7.751, 14.538], [9.437, 7.702, 14.62], [5.969, 6.275, 13.821], [8.18, 1.117, 6.29], [0.695, 7.567, 5.917], [9.844, 1.242, 8.299], [0.072, 10.287, 6.096], [0.232, 5.026, 5.447], [1.652, 9.927, 10.606], [2.716, 5.594, 5.861], [6.854, 4.629, 6.142], [5.634, 1.477, 6.509], [7.288, 1.22, 8.7], [8.687, 2.868, 10.22], [9.772, 1.103, 6.648], [6.491, 0.024, 13.695], [5.046, 8.304, 7.089], [3.22, 8.6, 8.819], [8.04, 5.4, 11.104], [7.448, 5.903, 9.623], [6.85, 6.189, 6.652], [1.74, 8.742, 9.519], [0.929, 5.877, 7.876], [10.278, 2.436, 5.849], [1.664, 6.608, 11.795], [7.044, 1.832, 7.204], [4.78, 1.411, 17.121], [2.874, 3.114, 22.606], [4.914, 9.999, 16.613], [1.625, 6.606, 24.192], [5.728, 4.86, 24.616], [6.046, 9.102, 18.048], [10.242, 10.111, 20.052], [0.478, 4.856, 24.619], [1.625, 3.108, 24.192], [4.35, 1.277, 20.957], [8.123, 3.107, 22.607], [5.256, 3.622, 13.492], [9.064, 5.768, 16.48], [9.537, 8.356, 23.088], [6.875, 3.108, 24.193], [4.163, 8.487, 21.048], [3.145, 10.223, 20.515], [0.481, 8.356, 24.613], [4.287, 8.36, 23.088], [5.402, 10.11, 22.803], [3.569, 9.979, 18.65], [1.754, 3.2, 20.582], [3.125, 2.912, 19.298], [0.48, 1.358, 24.615], [8.122, 6.611, 22.606], [1.458, 0.848, 20.377], [1.796, 8.083, 20.089], [2.699, 6.859, 14.75], [2.921, 4.861, 24.564], [7.382, 6.166, 20.614], [0.151, 6.604, 22.803], [6.939, 7.782, 15.851], [9.332, 5.107, 20.933], [5.598, 6.707, 19.978], [2.208, 8.558, 17.774], [6.808, 1.816, 19.739], [0.153, 3.108, 22.802], [2.872, 10.107, 22.605], [8.58, 10.07, 18.964], [9.538, 4.856, 23.089], [6.896, 4.279, 20.541], [0.111, 3.285, 19.498], [10.075, 4.53, 17.61], [9.684, 8.315, 20.943], [8.172, 1.362, 24.564], [1.624, 10.106, 24.19], [8.57, 3.046, 20.202], [3.526, 7.052, 18.364], [9.376, 1.312, 20.95], [9.538, 1.359, 23.089], [5.73, 1.358, 24.618], [6.874, 6.609, 24.191], [5.127, 3.169, 20.012], [2.922, 8.358, 24.563], [3.553, 6.661, 20.322], [2.922, 1.36, 24.558], [1.937, 5.038, 11.857], [8.169, 4.859, 24.561], [4.287, 4.859, 23.089], [8.427, 3.507, 18.244], [8.173, 8.359, 24.564], [8.122, 10.11, 22.607], [0.337, 6.633, 20.371], [5.401, 3.109, 22.804], [2.872, 6.609, 22.606], [5.73, 8.361, 24.615], [5.487, 3.913, 18.245], [0.149, 10.107, 22.803], [4.259, 4.752, 20.997], [4.29, 1.358, 23.087], [6.876, 10.108, 24.194], [5.401, 6.61, 22.801], [0.093, 6.337, 18.503], [9.212, 7.961, 16.921], [1.779, 5.26, 20.586], [1.554, 7.521, 16.247], [2.922, 9.93, 16.34], [7.882, 6.815, 18.832], [5.888, 6.765, 17.738], [1.487, 4.013, 17.065], [2.49, 1.68, 17.242], [2.058, 2.473, 15.098], [7.922, 0.555, 13.148], [6.293, 8.913, 13.428], [6.746, 10.141, 19.898], [10.066, 3.561, 15.603], [6.642, 2.8, 16.91], [2.328, 3.499, 10.616], [0.536, 9.6, 18.251], [9.374, 5.264, 14.242], [1.927, 0.083, 12.622], [1.066, 9.025, 13.808]]}, "run_times": ["melt and quench of 2 cells with the learned potential PET-MAD, 64 runs (164 atoms): 2,636 to 8,797 s each on 4 vCPUs (AMD EPYC, Intel Xeon).", "r²SCAN relaxation, 127 runs (164 atoms): 116 to 1,249 s each on 16 vCPUs (AMD EPYC, Intel Xeon).", "HSE06 single point, 4 runs (164 atoms): 659 to 1,110 s each on 16 vCPUs (Intel Xeon)."]}